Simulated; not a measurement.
{"formula": "MoAl4", "space_group": "Cm", "property": "lattice thermal conductivity", "of": {"temperature_K": 600}, "method": {"name": "the phonons' Boltzmann equation with three-phonon, four-phonon and isotope scattering but none by electrons, and wave-like tunnelling between branches, on forces from r²SCAN", "program": "The DFT code, phono3py 4.13 and FourPhonon 1.3, with our own scripts for the force constants", "known_error": "In our test on six metals, against the lattice's part in published calculations that have the electrons' scattering, three came within 15% and three were about 2 to 4 times too high, and four carbides and nitrides that we checked for their high values were 4 to 9 times too high."}, "notes": ["The conductivity is a mean over directions, for the perfect lattice as it is at 0 K, whether or not that survives to this temperature.", "The force constants were fitted to the forces in 142 randomly displaced supercells, without the long-range forces of Born charges, which need a gap.", "In r²SCAN the crystal has no gap, or one of under 0.1 eV. Heat that electrons carry, which is most of a good metal's, is left out, and so is their scattering of phonons. In our test, InAs, InSb and black phosphorus, whose calculated gaps are under 0.1 eV, came within 13% of their measured conductivities. Cu, TiC and θ-TaN came within 15% of the lattice's part in published calculations that have that scattering, but W was 4 times as high. Al was about 2 to 3.5 times as high as published even without it. TiN, HfN, TaC and NbC, which were checked for their high values, were 4 to 9 times as high as published lattice parts.", "The strongest bonds set the cubic forces' share, which says little of a loosely held atom.", "The carriers' medians are weighted by the heat that each mode carries, and that of the free path needn't be the product of the other two. These medians follow whichever modes still carry the heat, so more scattering can raise them.", "Branches are counted from the lowest at each wavevector.", "The phonons' mesh has 486 wavevectors, and a listed mode's share of the heat is that of all its equivalent wavevectors together. The modes nearest Γ also stand for the longer waves that the mesh misses, so their shares, and those of the lowest frequencies, depend on the mesh.", "Tunnelling between branches is in the conductivity, and is left out of the shares of the heat and of the medians. Tunnelling isn't calculated again for any figure in grains, with one isotope or without four-phonon scattering.", "The grains' walls are taken to scatter every phonon.", "The heat capacity and the diffusivity too are the vibrations' alone.", "The supercells' electrons are smeared by 0.2 eV, which weakens any anomaly that comes from the Fermi surface.", "Wavevectors q are in the reciprocal axes of the conventional cell."], "structure": {"cell": {"a": 5.239, "b": 17.706, "c": 5.194, "beta": 99.67}, "sites": [["Mo", "2a", 0, 0, 0], ["Mo", "4b", 0.1578, 0.3629, 0.6616], ["Al", "2a", 0.4882, 0, 0.842], ["Al", "2a", 0.8434, 0, 0.4812], ["Al", "4b", 0.1709, 0.1176, 0.7743], ["Al", "4b", 0.2925, 0.2337, 0.4127], ["Al", "4b", 0.3147, 0.3756, 0.1842], ["Al", "4b", 0.3352, 0.0768, 0.3021], ["Al", "4b", 0.4654, 0.2492, 0.9204]], "relaxed_in": "r²SCAN", "starting_structure": "a calculated one from the Materials Project"}, "values": {"conductivity_W_per_m_K": 2.3, "conductivity_by_axis_W_per_m_K": {"a": 2.9, "b": 1.7, "c": 2.4}, "isotopically_pure_conductivity_W_per_m_K": 2.3, "conductivity_in_100_nm_grains_W_per_m_K": 2.0, "lattice_thermal_diffusivity_mm2_per_s": 0.92, "isochoric_heat_capacity_MJ_per_m3_K": 2.53, "heat_carriers": {"median_free_path_nm": 8.7, "median_speed_km_per_s": 3.6, "median_lifetime_ps": 2.4, "percent_of_heat_capacity_that_carries_half_the_heat": 0.76}, "frequency_below_which_heat_is_carried_cm-1": {"50%": 76, "90%": 214}, "percent_of_heat_by_frequency_cm-1": {"0 to 50": 25, "50 to 100": 35, "100 to 150": 21, "150 to 200": 8, "200 to 250": 4, "250 to 300": 3, "over 300": 4}, "percent_of_heat_by_branch": {"1": 20, "2": 26, "3": 20, "4": 5, "5": 5, "6": 3, "7 to 45": 21}, "modes_that_carry_the_most_heat": [{"branch": 3, "at": "q = (0, 0, 1/9)", "equivalent_wavevectors": 2, "frequency_cm-1": 54, "speed_km_per_s": 7.2, "lifetime_ps": 8.5, "percent_of_heat": 3.5}, {"branch": 3, "at": "q = (0, 1/3, 0)", "equivalent_wavevectors": 2, "frequency_cm-1": 46, "speed_km_per_s": 7.1, "lifetime_ps": 9.0, "percent_of_heat": 3.0}, {"branch": 3, "at": "q = (1/9, 0, 0)", "equivalent_wavevectors": 2, "frequency_cm-1": 56, "speed_km_per_s": 7.5, "lifetime_ps": 6.3, "percent_of_heat": 2.8}, {"branch": 1, "at": "q = (1/9, 0, 0)", "equivalent_wavevectors": 2, "frequency_cm-1": 29, "speed_km_per_s": 4.1, "lifetime_ps": 18, "percent_of_heat": 2.4}, {"branch": 1, "at": "q = (0, 0, 1/9)", "equivalent_wavevectors": 2, "frequency_cm-1": 28, "speed_km_per_s": 4.0, "lifetime_ps": 18, "percent_of_heat": 2.3}, {"branch": 2, "at": "q = (0, 1/3, 0)", "equivalent_wavevectors": 2, "frequency_cm-1": 28, "speed_km_per_s": 4.3, "lifetime_ps": 16, "percent_of_heat": 1.9}, {"branch": 1, "at": "q = (0, 1/3, 1/9)", "equivalent_wavevectors": 4, "frequency_cm-1": 38, "speed_km_per_s": 4.2, "lifetime_ps": 8.5, "percent_of_heat": 1.9}, {"branch": 3, "at": "q = (1/9, 1/3, 0)", "equivalent_wavevectors": 4, "frequency_cm-1": 69, "speed_km_per_s": 6.5, "lifetime_ps": 3.5, "percent_of_heat": 1.9}], "heat_capacity_weighted_anharmonic_linewidth_percent_of_frequency": 3.3, "cubic_forces_at_classical_thermal_displacements_percent_of_harmonic": 20, "four_phonon_percent_of_heat_carrying_phonons_scattering": 9, "tunnelling_percent_of_conductivity": 23}, "ground_state": {"method": "r²SCAN", "program": "dft", "energy_above_hull_meV_per_atom": 44, "magnetic_order": "none"}, "notes_on_the_results": {"notes": ["The conductivity would be 8% higher without four-phonon scattering, and 1% lower in the relaxation-time approximation.", "Our own correction for the longest sound waves, which phono3py's mesh samples poorly, gives 12% of the conductivity.", "A separate calculation of its harmonic spectrum, by frozen waves, found no imaginary mode at its own wavevectors."]}, "run_times": {"this_property": ["Drawing of randomly displaced supercells: 2 s on 4 vCPUs (AMD EPYC).", "r²SCAN single point, 146 runs: from 8 s (45 atoms, 24 k-points) to 63 s (75 atoms, 48 k-points) on 16 vCPUs, summing to 46 min.", "phono3py and FourPhonon, phonon Boltzmann transport with three-phonon scattering and randomly sampled four-phonon processes, after a fit of force constants to given forces (15 atoms, 486 three-phonon q-points): 12 min on 16 vCPUs (Intel Xeon).", "Together these used 15 vCPU-hours."]}}